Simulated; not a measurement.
{"formula": "Na3AcBi2S6", "space_group": "C2/m", "property": "effective masses", "method": {"name": "r²SCAN+rVV10 without spin–orbit coupling or phonons, as the bare bands' conductivity masses, averaged over each edge's carriers at 300 K", "program": "The DFT code and BoltzTraP2 26.3.1", "known_error": "Without spin–orbit coupling, masses in compounds of Tl, Pb, Bi, Po or At can be far off, and in our tests on two lead chalcogenides were about four times the measured ones or more."}, "notes": ["A carrier's mass is the harmonic mean over directions.", "The distance to the next band is the least at one k-point, among the states within 0.1 eV of the edge.", "Spin–orbit coupling on its heavy atoms can change the masses markedly.", "Coordinates of k are in the reciprocal axes of the conventional cell.", "The remaining notes are on the crystal's structure and ground state.", "Without spin–orbit coupling, the gap in r²SCAN+rVV10 of a compound of Pb, Bi or Po can be far wider than the real one, as it is in PbTe and Bi₂Te₃.", "With spin–orbit coupling a gap in r²SCAN+rVV10 is usually too narrow, so it needn't be nearer the real one than the gap without."], "values": {"electron_mass_mₑ": 0.86, "electron_masses_by_direction_mₑ": {"along b": 0.58, "along a": 0.6, "normal to the ab plane": 11}, "electron_density_of_states_mass_mₑ": 1.8, "effective_density_of_conduction_states_at_300_K_per_cm3": 6.2e+19, "conduction_bottom_at": "near k = (0.02, 0, 0.34)", "distance_to_the_next_conduction_band_eV": 0.47, "hole_mass_mₑ": 1.1, "hole_masses_by_direction_mₑ": {"along b": 0.78, "at 5° from the normal to the bc plane": 0.92, "at 5° from c": 2.1}, "hole_density_of_states_mass_mₑ": 3.6, "effective_density_of_valence_states_at_300_K_per_cm3": 1.7e+20, "valence_top_at": "zone-boundary point k = (0, 1, 0)", "distance_to_the_next_valence_band_eV": 0.04}, "structure": {"cell": {"a": 7.15, "b": 12.396, "c": 7.082, "beta": 109.65}, "sites": [["Na", "2a", 0, 0, 0], ["Na", "4g", 0, 0.3309, 0], ["Bi", "4h", 0, 0.1669, 0.5], ["Ac", "2d", 0, 0.5, 0.5], ["S", "4i", 0.2352, 0, 0.7451], ["S", "8j", 0.2465, 0.1736, 0.2585]], "relaxed_in": "r²SCAN+rVV10", "starting_structure": "a calculated one from the Alexandria database"}, "ground_state": {"method": "r²SCAN+rVV10", "program": "dft", "energy_above_hull_meV_per_atom": 0, "magnetic_order": "none"}, "run_times": {"this_property": ["r²SCAN+rVV10 single point with band energies, 5 runs (12 atoms, 36 k-points): from 16 s (bands at 301 k-points) to 27 s (bands at 320 k-points) on 16 vCPUs, summing to 1.8 min.", "r²SCAN+rVV10 single point with band energies, 2 runs (12 atoms, 36 k-points): 26 s (bands at 28 k-points) and 33 s (bands at 2 k-points) on 4 vCPUs.", "BoltzTraP2, band interpolation and Boltzmann transport (12 atoms, 4 bands, 614 irreducible k-points): 23 s on 4 vCPUs (Intel Xeon).", "Together these used 35 vCPU-minutes."]}}